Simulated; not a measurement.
{"step": "Ru(dmbd)(CO)3* → Ru(dmbd)(CO)2* + CO*", "abbreviations": {"dmbd": "2,3-dimethylbutadiene, C6H10"}, "face": "RuAl(110)", "about": "Part of a network of reactions for the thermal atomic layer deposition of RuAl on itself. The slab was cut from the crystal at rev-vdW-DF2's lattice (a = 2.993 Å), and is 6.3 Å thick, with its lowest 50% of atoms held and Al and Ru outermost. In rev-vdW-DF2 its surface energy is 42% above that of the lowest face that was tried, (100), at chemical potentials midway between those of the film's equilibria with its two neighbouring solids. In rev-vdW-DF2's tests of this slab with Cl, CO and an adatom, a finer k-mesh than the energies' moved an energy of adsorption by up to 0.007 eV (0.4%), a wider cell (where the site was the same) by 0.01 eV (0.6%), and more held layers by 0.05 eV (2.7%), where the percentages are of those energies' mean size. The clean slab has no moment in rev-vdW-DF2, but r²SCAN+rVV10 has a magnetic state that is 1 meV an atom lower, which isn't used.", "method": "Plane-wave PAW DFT in our DFT code. rev-vdW-DF2 made the structures and vibrations, from starts that learned potentials proposed, and r²SCAN+rVV10, optB88-vdW and RPBE are single points on those structures. optB88-vdW is close kin to rev-vdW-DF2, so their agreement shows little, and RPBE has no dispersion, so it binds large fragments too weakly. A star marks what is adsorbed. Each fragment is alone in its cell on a clean face, where a film that grows is crowded and rough. Energies are electronic, with no zero-point energy unless they say so. The slab is Al56Ru56, with its lowest 56 atoms held, in a cell of 1.77 nm² by 25 Å, with a dipole correction. Its k-mesh is 2×2 shifted for structures and 3×3 shifted for energies, which are extrapolated from a Gaussian smearing of 0.2 eV. Each energy had a search for lower electronic states. rev-vdW-DF2's also tested for a magnet, and the other methods have spin only where it found one. Wavenumbers are with the slab held still, so by the reduced mass the stretch of a bond to one of its atoms is too low, by up to about half where that atom is much the lighter. Reactants and products are each at their lowest found, and apart, from runs that aren't among those timed here. For a metal complex that any cycle doses, a whole silane, H2, O2, O3 and N2O, that is only among the forms in which it lands from the gas. Free molecules and solids were relaxed in rev-vdW-DF2 too, in cells and meshes of their own, and each method has one cutoff for them and the slab. Atoms count as bonded within 1.22 times the sum of their covalent radii plus 0.1 Å, and hollows of different stacking aren't told apart.", "search": "The learned potential PET-MAD began 18 scans and 40 guesses with the bonds half made, and refined the lowest, which it also tried at 24 other places. Another learned potential climbed from 32 copies of the lowest tops. DFT tried 3 of the lowest paths, and a lower one may exist. Moves between sites and conformers are taken to be faster than the step. One calculator jumped between all these structures, which is the likely cause of any warning on its trajectory's energy.", "known_errors": ["Against 15 barriers of small molecules on Ru, Rh, Ir and NiAl, derived from measurements (three are those of functionals that match molecular beams, one of them RPBE), the mean absolute error was 0.41 eV (46% of the mean size) in rev-vdW-DF2, 0.50 (55%) in r²SCAN+rVV10, 0.35 (39%) in optB88-vdW and 0.16 (18%) in RPBE. On average rev-vdW-DF2 put the 7 from the gas 0.56 eV (77%) too low, the 5 splittings on the surface 0.29 eV (31%) too low and the 3 recombinations 0.28 eV (22%) too high. In rev-vdW-DF2, 29 differences between them of over 0.2 eV (0.87 on average) were 58% off, and 86% had the right sign. So rev-vdW-DF2 missed our pass mark (0.2 eV and 25%, with differences under 50% off and 85% right in sign). RPBE met it. Trends between faces are barely tested. No measured case had a halogen, a precursor or a large ligand, or was on Mo or a silicide.", "In all 26 whole reactions that were checked against tabulated enthalpies (of metal halides, carbonyls and RuO₄), all four methods put the way from the gaseous precursor to the film too far uphill, by a mean 1.6 to 1.9 eV a molecule (47% to 57% of the mean size). Their spread doesn't show this error, and how it's shared among the steps is unknown.", "A random 162 steps were searched again on PET-MAD alone, about three times as hard and from another seed. In rev-vdW-DF2 its top was over 0.1 eV lower (about 14% of a typical barrier) in 24, and that much higher in 11. Only 10 of the lower ones were converged saddles that lead to the products, and those were at most 0.5 eV lower.", "As a test of the program alone, VASP made r²SCAN+rVV10 single points on the same structures for 1099 steps of smaller fragments without spin. Its barriers differed from our DFT code's by a mean 0.004 eV (0.6% of their mean size), and by at most 0.03."], "outcome": "The top is a saddle that was converged on DFT's forces, with a negative curvature along its mode. DFT relaxations from its two sides gave the structures before and after it. Those could stop at 0.05 eV/Å, so either may be a shelf and no true minimum.", "top_above_the_reactants_eV": {"rev-vdW-DF2": 0.06, "r²SCAN+rVV10": 0.08, "optB88-vdW": 0.05, "RPBE": 0.0, "range": "0.08 eV, of values near zero (0.03 eV without RPBE)"}, "top_above_the_free_molecule_eV": {"rev-vdW-DF2": -2.98, "r²SCAN+rVV10": -3.5, "optB88-vdW": -2.77, "RPBE": -0.41, "range": "3.09 eV, 128% of their mean size (0.73 eV without RPBE)", "signs": "agree"}, "reaction_energy_eV": {"rev-vdW-DF2": -1.34, "r²SCAN+rVV10": -1.4, "optB88-vdW": -1.31, "RPBE": -1.65, "range": "0.34 eV, 24% of their mean size (0.09 eV without RPBE)", "signs": "agree"}, "rates": {"about": "By transition-state theory, at kT/h over the highest in free energy of the top and the two sides, with no tunnelling, diffusion or count of equivalent paths. Where two fragments meet, a constant is per site, and is to be multiplied by both coverages. The adsorbate's atoms vibrate harmonically on a rigid slab, with imaginary modes and those under 50 cm⁻¹ raised to that, which understates the entropy of what is loosely bound.", "°C": [200, 300, 400], "forward": {"rev-vdW-DF2_zero_point_change_to_the_top_eV": -0.02, "rev-vdW-DF2_prefactor_over_the_top_at_300_°C_per_s": "7.2e+12", "log10_rate_constant_per_s": {"rev-vdW-DF2": [12.4, 12.5, 12.6], "r²SCAN+rVV10": [12.2, 12.3, 12.4], "optB88-vdW": [12.4, 12.5, 12.6], "RPBE": [13.0, 13.0, 13.0], "range": [0.8, 0.7, 0.6], "range_without_RPBE": [0.2, 0.2, 0.2]}}, "backward": {"rev-vdW-DF2_zero_point_change_to_the_top_eV": 0.0, "rev-vdW-DF2_prefactor_over_the_top_at_300_°C_per_s": "1.2e+12", "log10_rate_constant_per_s": {"rev-vdW-DF2": [-2.8, -0.2, 1.6], "r²SCAN+rVV10": [-3.7, -0.9, 1.0], "optB88-vdW": [-2.4, 0.1, 1.9], "RPBE": [-5.5, -2.4, -0.3], "range": [3.1, 2.5, 2.2], "range_without_RPBE": [1.3, 1.0, 0.9]}}, "from_the_gas": {"about": "Of an ideal gas that is trapped at every collision, and then either leaves or takes this step, on 15 sites a nm².", "collisions_per_site_and_s_at_10_Pa": [4900.0, 4500.0, 4100.0], "log10_chance_per_collision": {"rev-vdW-DF2": [0.0, 0.0, 0.0], "r²SCAN+rVV10": [0.0, 0.0, 0.0], "optB88-vdW": [0.0, 0.0, 0.0], "RPBE": [-2.8, -3.6, -4.1], "range": [2.8, 3.6, 4.1], "range_without_RPBE": [0.0, 0.0, 0.0]}}}, "in_rev-vdW-DF2": {"apart": {"Ru(dmbd)(CO)3*": "Ru to 2 Al and 2 Ru; C to 1 Al and 2 Ru (×2); H to 1 Ru; C to 2 Ru; O to 1 Ru (×2)", "Ru(dmbd)(CO)2*": "Ru to 2 Al and 2 Ru; C to 1 Ru; H to 1 Ru; C to 1 Al and 2 Ru (×2); O to 1 Ru (×2)", "CO*": "C to 1 Ru"}, "along_the_path": {"before": {"eV_against_the_top_on_the_structures_mesh": -0.06, "parting_Ru1–C18_Å": 2.13, "bonded": "Ru to 2 Al and 2 Ru; C to 1 Al and 2 Ru (×2); H to 1 Ru; C to 2 Ru; O to 1 Ru (×2)"}, "top": {"eV_against_the_top_on_the_structures_mesh": 0.0, "parting_Ru1–C18_Å": 2.44, "bonded": "Ru to 2 Al and 2 Ru; C to 1 Al and 2 Ru (×2); H to 1 Ru; C to 2 Ru; O to 1 Ru"}, "after": {"eV_against_the_top_on_the_structures_mesh": -0.13, "parting_Ru1–C18_Å": 2.96, "bonded": "Ru to 2 Al and 2 Ru; C to 1 Al and 2 Ru (×3); H to 1 Ru; O to 1 Ru"}}, "at_the_top": {"bonds_to_the_slab_Å": {"Ru1–Al(s)": [2.61, 2.65], "Ru1–Ru(s)": [2.71, 3.02], "C2–Ru(s)": [2.25, 2.41], "C2–Al(s)": [2.49], "H3–Ru(s)": [1.9], "C18–Ru(s)": [1.97, 2.15], "C20–Ru(s)": [2.16, 2.17], "C20–Al(s)": [2.28], "O21–Ru(s)": [2.2]}, "own_bonds_Å": {"C2–H3": 1.16, "Ru1–C5": 2.36, "C2–C5": 1.49, "C5–C6": 1.52, "Ru1–C10": 2.21, "C5–C10": 1.45, "Ru1–C11": 2.21, "C10–C11": 1.43, "C10–C14": 1.51, "Ru1–C18": 2.44, "C18–O19": 1.21, "Ru1–C20": 2.06, "C20–O21": 1.25, "Ru1–C22": 1.93, "C22–O23": 1.16}, "bader_charge_e": -1.95, "bader_charges_e": {"Ru1": 0.14, "C2": -0.33, "C5": -0.07, "C6": 0.04, "C10": -0.06, "C11": -0.12, "C14": 0.03, "C18": 0.52, "O19": -1.08, "C20": 0.18, "O21": -1.06, "C22": 0.85, "O23": -1.13}, "work_function_eV": {"clean": 4.91, "with_it": 4.63}, "d_band_centre_of_the_bonded_atoms_when_clean_eV": -0.83, "largest_move_of_a_slab_atom_Å": 0.27, "wavenumbers_cm-1": "154i 61 70 86 114 119 130 134 149 153 166 175 188 205 229 261 283 301 305 323 344 366 377 392 396 432 440 462 469 489 504 526 572 674 702 772 878 917 965 970 1002 1006 1057 1136 1174 1237 1293 1345 1357 1365 1387 1409 1427 1432 1437 1439 1465 1631 1934 2276 2857 2918 2923 2974 2992 3045 3049 3061 3127", "structure_Å": "Ru1 0.00 0.00 2.06; C2 -2.92 1.47 1.84; H3 -3.68 0.58 1.87; H4 -3.52 2.33 2.16; C5 -1.85 1.23 2.85; C6 -1.50 2.50 3.62; H7 -1.21 3.32 2.95; H8 -0.71 2.36 4.36; H9 -2.41 2.82 4.16; C10 -1.68 -0.05 3.50; C11 -0.46 -0.29 4.20; H12 -0.30 -1.30 4.59; H13 0.06 0.49 4.75; C14 -2.76 -1.10 3.51; H15 -2.38 -2.05 3.90; H16 -3.57 -0.74 4.18; H17 -3.22 -1.30 2.53; C18 2.28 -0.71 1.58; O19 3.10 -0.61 2.46; C20 -0.46 -1.95 1.58; O21 -0.87 -2.96 2.21; C22 1.06 1.50 2.64; O23 1.69 2.33 3.15; Al(s) -1.42 -0.70 -0.07; Al(s) 1.07 1.11 -0.05; Ru(s) -1.45 1.85 0.17; Ru(s) 1.18 -1.61 0.22; Al(s) -3.82 2.78 -0.08; Ru(s) -3.81 0.15 0.02; Ru(s) 3.54 0.13 0.05; Ru(s) -1.26 -3.29 0.06"}}, "notes": ["Whatever has over nine atoms other than H is in a wider cell than the rest. Each energy is taken against its own cell's clean slab."], "run_times": ["a search for a fragment's poses with the learned potential PET-MAD (135 atoms): 2,926 s on 16 vCPUs (Intel Xeon).", "a search for a step's saddles with the learned potential PET-MAD (135 atoms): 1,397 s on 16 vCPUs (AMD EPYC).", "rev-vdW-DF2 search for a saddle and its ends in our DFT code, with the learned potential PET-MAD choosing the steps, 2 runs (135 atoms): 731 to 3,417 s each on 16 vCPUs (AMD EPYC, Intel Xeon).", "rev-vdW-DF2 relaxation of a slab in our DFT code (112 atoms): 59 s on 16 vCPUs (Intel Xeon).", "rev-vdW-DF2 single point on a slab in our DFT code, with a search for lower electronic states, 3 runs (112 to 135 atoms): 43 to 1,091 s each on 16 vCPUs (AMD EPYC, Intel Xeon).", "r²SCAN+rVV10 single point on a slab in our DFT code, with a search for lower electronic states, 2 runs (112 to 135 atoms): 177 to 228 s each on 16 vCPUs (AMD EPYC).", "optB88-vdW single point on a slab in our DFT code, with a search for lower electronic states, 2 runs (112 to 135 atoms): 86 to 302 s each on 16 vCPUs (AMD EPYC, Intel Xeon).", "RPBE single point on a slab in our DFT code, with a search for lower electronic states, 2 runs (112 to 135 atoms): 69 to 130 s each on 16 vCPUs (AMD EPYC, Intel Xeon).", "searches for saddles and their ends with a learned potential, and not DFT (135 atoms): 14 s on one shared H100.", "rev-vdW-DF2 force constants of an adsorbate by finite differences in our DFT code, 4 runs (135 atoms): 856 to 3,003 s each on 16 vCPUs (AMD EPYC, Intel Xeon)."]}